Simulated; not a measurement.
{"formula": "Be", "space_group": "P6_3/mmc", "property": "relaxed structure and ground state", "method": {"name": "r²SCAN+D3", "program": "dft", "in_general": "The crystal is relaxed with density functional theory in a plane-wave PAW code, using r²SCAN+D3, with spin. That is r²SCAN, a meta-GGA functional, with the D3(BJ) correction for dispersion forces. DFT starts from a learned potential's guess (PET-MAD or PET-OMat) where that lies near the starting structure, and from the starting structure too where the guess goes far. A few collinear magnetic orders are tried wherever a moment survives, and the relaxation keeps the starting symmetry unless such an order lowers it. All this is at 0 K, for perfectly ordered crystals, without zero-point energy, spin–orbit coupling or a Hubbard U. D3 adds an attraction between pairs of atoms, whose strength goes by their elements and their numbers of neighbours. It is used with Becke–Johnson damping and without its three-body term. D4 has one, but its pair terms differ too, since they depend on charges and have other fitted numbers. In the binding between layers, chains or molecules, that difference outweighed the triples in about half of 38 crystals that we compared. For some elements the pairs' strength can change abruptly with the number of neighbours, which put steps of up to 75 meV per atom in the energies of their measured crystals as we scaled the cells. Such steps turned up with Cr, Mn, Fe, Co, Ni, Ge, Mo, Tc, Ru, Pd, In, Sn, W, Re, Tl and Pb, though seldom with some of them."}, "values": {"volume_Å3_per_atom": 7.69, "density_g_per_cm3": 1.95, "formation_energy_eV_per_atom": 0.0, "band_gap_eV": 0.0, "magnetic_order": "none"}, "structure": {"cell": {"a": 2.239, "c": 3.541}, "sites": [["Be", "2c", "1/3", "2/3", 0.25]], "relaxed_in": "r²SCAN+D3", "starting_structure": "a measured one from the Crystallography Open Database", "before_relaxation": {"space_group": "P6_3/mmc", "cell": {"a": 2.285, "c": 3.584}, "sites": [["Be", "2c", "1/3", "2/3", 0.25]]}}, "measured": ["Measured at an unlisted temperature: a = 2.285 Å and c = 3.584 Å (Acta Crystallographica, Section B 40, 169, 1984; COD 9017314). The relaxed volume is 5.1% smaller."], "notes_on_the_results": {"notes": ["Relaxed Be: space group P6_3/mmc, 2 atoms in the primitive cell, 7.69 Å³ per atom, 1.95 g/cm³", "Neighbours: Be has 12 Be (6 at 2.19 and 6 at 2.24 Å) [anticuboctahedron].", "Formation energy: 0.000 eV per atom, from hcp Be (space group P6_3/mmc).", "Magnetism: no moments survive from a start with parallel spins.", "Band gap (r²SCAN+D3): none, so it is a metal. The density of states at the Fermi level, averaged over about 0.1 eV, is 0.06 per eV per atom."]}, "run_times": {"this_calculation": ["r²SCAN+D3 single point (2 atoms, 700 k-points, spin-polarised): 1 s on 4 vCPUs (AMD EPYC).", "r²SCAN+D3 relaxation, 2 runs (2 atoms): 6 s (6,776 k-points, 6 steps) and 13 s (15,979 k-points, 4 steps) on 4 vCPUs.", "r²SCAN+D3 single point with band energies (2 atoms, 3,179 k-points, bands at 874 k-points): 3 s on 4 vCPUs (Intel Xeon).", "s-dftd3, D3 dispersion energies at several volumes (2 atoms): 1 s on 4 vCPUs (Intel Xeon).", "Together these used 96 vCPU-seconds."]}}